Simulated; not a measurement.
{"material": "amorphous Hf₀.₆In₀.₄O₁.₈ on GaN", "family": "amorphous insulators on GaN and silicon carbide", "design": {"channel": "GaN", "host": "Hf", "guest": "In", "share": 0.4, "nitrogen": 0}, "what": "one cell of amorphous Hf₀.₆In₀.₄O₁.₈", "formula": "Hf24In16O72", "method": "Quenched from the melt with the learned potential PET-MAD, which also gave the vibrations, and relaxed with its cell in r²SCAN (our DFT code). The gap with vibrations is from one snapshot, so its difference from the gap at rest is noisy. A gap is at Γ. It passes over one filled level for every 20 anions, and up to as many empty ones that are spread over fewer than ten atoms. The optical permittivity is from r²SCAN in VASP.", "check_against_measurements": {"summary": "Barriers for holes were compared with 18 photoemission values from three groups, mostly of simple oxides on GaN. A change of insulator within one group's values was 0.63 eV off, against 1.03 eV for predicting no change, but among the metal oxides alone it was hardly better than predicting no change. Barriers for electrons failed the same check (1.6 eV off, no better than no change), and oxynitrides, the interface's own dipole and the other properties are unchecked.", "properties": {"barrier for holes": {"bar": "missed, with an error in a change of 0.63 eV, where 0.5 was allowed and predicting no change gives 1.03", "least_change_taken_as_resolved": "0.65 eV"}}, "failed": {"barrier for electrons": "an error in a change of 1.63 eV, against a bar of 0.50 and 1.60 for predicting no change"}}, "known_limit": "Against 12 measured cases on GaN and SiC, ten of this method's conduction edges were within about 0.8 eV, as often high as low. MgO's was about 3 eV too low, and that of an oxide of Al and Ti 1.5 eV too high. So a change in the barrier for electrons between insulators was no better than predicting none.", "caveats": ["By our own rule, a cell is partly crystallised if its cations' strongest Bragg peak is over half a perfect crystal's. Glassy ones have 0.15 to 0.4 of it, and some lie between.", "The hybrid's gaps of these glasses can miss those of real films by about 2 eV either way. Silica's is 9.9 eV against a measured 8.9 (Afanas'ev and Stesmans, 2000), and MgO's barriers on GaN are 2.3 eV for holes and 0.1 for electrons, against a measured 1.2 and 2.8 (Supardan and colleagues, 2019)."], "quench_ps": 14.7, "partly_crystallised": false, "density_g_cm3": 8.012, "optical_permittivity_zz": 4.09, "gap_ev": {"r2scan": 3.207, "hse06": 4.244, "dielectric_dependent_pbe0": 4.934, "dielectric_dependent_pbe0_with_vibrations": 4.616}, "cations": {"Hf": {"anions_around": 6.167, "median_bond_angstrom": 2.084}, "In": {"anions_around": 5.375, "median_bond_angstrom": 2.158}}, "largest_force_left_ev_angstrom": 0.049, "structure_from_learned_potential": {"lattice_angstrom": [[11.479, 0.0, 0.0], [0.0, 11.479, 0.0], [0.0, 0.0, 11.479]], "sites_fractional": [["O", 0.5029, 0.5479, 0.8923], ["O", 0.961, 0.9602, 0.0974], ["O", 0.7516, 0.7404, 0.5829], ["Hf", 0.9339, 0.1358, 0.6166], ["O", 0.5278, 0.7206, 0.7074], ["In", 0.8832, 0.0784, 0.9381], ["Hf", 0.3835, 0.4057, 0.1325], ["O", 0.6209, 0.5881, 0.4477], ["In", 0.3037, 0.7188, 0.336], ["O", 0.8034, 0.2573, 0.586], ["O", 0.1637, 0.9332, 0.0015], ["O", 0.9073, 0.6004, 0.4547], ["O", 0.3723, 0.7897, 0.9396], ["O", 0.5958, 0.8374, 0.9645], ["O", 0.3936, 0.2345, 0.599], ["In", 0.6139, 0.6868, 0.8685], ["Hf", 0.3691, 0.7884, 0.7648], ["In", 0.7193, 0.5062, 0.1725], ["O", 0.9387, 0.4066, 0.9178], ["In", 0.381, 0.1574, 0.2613], ["O", 0.4627, 0.3168, 0.8168], ["Hf", 0.8923, 0.5787, 0.958], ["Hf", 0.9669, 0.3007, 0.0721], ["Hf", 0.0693, 0.2568, 0.3407], ["O", 0.8929, 0.4984, 0.6637], ["O", 0.3158, 0.2316, 0.1024], ["O", 0.851, 0.7466, 0.0257], ["O", 0.0045, 0.7651, 0.6161], ["Hf", 0.4063, 0.8989, 0.0779], ["O", 0.597, 0.3185, 0.488], ["O", 0.452, 0.7865, 0.4303], ["O", 0.6999, 0.3788, 0.291], ["Hf", 0.1251, 0.0504, 0.1421], ["O", 0.6816, 0.8542, 0.4052], ["O", 0.9055, 0.813, 0.3661], ["O", 0.1182, 0.5756, 0.5611], ["In", 0.2758, 0.4728, 0.5349], ["O", 0.3142, 0.7677, 0.1634], ["Hf", 0.0032, 0.8287, 0.9954], ["O", 0.0473, 0.1612, 0.9938], ["O", 0.2051, 0.1488, 0.3064], ["Hf", 0.9974, 0.4466, 0.5282], ["O", 0.5381, 0.2783, 0.0439], ["O", 0.457, 0.045, 0.9706], ["O", 0.6821, 0.3706, 0.7682], ["In", 0.7027, 0.8218, 0.1152], ["Hf", 0.4265, 0.0644, 0.5985], ["Hf", 0.3841, 0.2107, 0.9447], ["Hf", 0.0391, 0.7362, 0.4449], ["O", 0.2417, 0.4008, 0.6987], ["O", 0.7449, 0.9789, 0.1848], ["O", 0.1314, 0.6421, 0.3268], ["In", 0.1398, 0.68, 0.713], ["O", 0.2657, 0.1411, 0.836], ["Hf", 0.3647, 0.4709, 0.807], ["In", 0.0822, 0.5431, 0.1895], ["O", 0.1907, 0.8342, 0.4447], ["O", 0.0523, 0.1254, 0.4715], ["O", 0.5502, 0.0988, 0.2615], ["O", 0.2648, 0.5309, 0.1441], ["O", 0.3811, 0.5608, 0.4195], ["O", 0.081, 0.9614, 0.287], ["O", 0.3959, 0.3365, 0.2961], ["O", 0.2021, 0.8516, 0.7614], ["Hf", 0.7162, 0.9156, 0.5799], ["Hf", 0.554, 0.3053, 0.658], ["O", 0.0772, 0.6692, 0.0468], ["O", 0.0215, 0.3091, 0.6394], ["O", 0.263, 0.6183, 0.8411], ["O", 0.5299, 0.8648, 0.1935], ["O", 0.9904, 0.1649, 0.2103], ["In", 0.533, 0.4411, 0.3607], ["O", 0.5259, 0.498, 0.1759], ["Hf", 0.7602, 0.2718, 0.4189], ["O", 0.9127, 0.4997, 0.1247], ["In", 0.6101, 0.3975, 0.9293], ["O", 0.7262, 0.6776, 0.2309], ["O", 0.5772, 0.0099, 0.5198], ["In", 0.2617, 0.6641, 0.021], ["O", 0.6912, 0.9079, 0.7486], ["O", 0.9806, 0.9362, 0.8602], ["O", 0.807, 0.2443, 0.0719], ["O", 0.7765, 0.6395, 0.8234], ["In", 0.6648, 0.1404, 0.1247], ["O", 0.4344, 0.9453, 0.7346], ["O", 0.5622, 0.1325, 0.7197], ["Hf", 0.5882, 0.0044, 0.8433], ["O", 0.8593, 0.1633, 0.7825], ["In", 0.8623, 0.3426, 0.7602], ["O", 0.7027, 0.0654, 0.9576], ["O", 0.9926, 0.6697, 0.8304], ["O", 0.1493, 0.3748, 0.4484], ["O", 0.3781, 0.0244, 0.4137], ["O", 0.9228, 0.3494, 0.3989], ["Hf", 0.1497, 0.0002, 0.8326], ["Hf", 0.4862, 0.6491, 0.5501], ["In", 0.2007, 0.2253, 0.6712], ["Hf", 0.1919, 0.0116, 0.4294], ["O", 0.4626, 0.4787, 0.6368], ["Hf", 0.7618, 0.6957, 0.4009], ["O", 0.0851, 0.3624, 0.1936], ["O", 0.3044, 0.0069, 0.1668], ["O", 0.3212, 0.6816, 0.628], ["O", 0.0704, 0.1014, 0.7201], ["O", 0.3244, 0.3935, 0.9583], ["In", 0.8952, 0.9892, 0.2857], ["Hf", 0.8732, 0.6667, 0.6839], ["O", 0.2482, 0.054, 0.5935], ["O", 0.7209, 0.5252, 0.9963], ["Hf", 0.5344, 0.9364, 0.3561], ["O", 0.8654, 0.9861, 0.573], ["O", 0.8009, 0.1189, 0.371]]}, "structure_after_r2scan": {"lattice_angstrom": [[11.817, 0.108, -0.111], [0.108, 11.179, 0.397], [-0.111, 0.397, 11.426]], "sites_fractional": [["O", 0.5005, 0.5888, 0.8497], ["O", 0.9514, 0.9574, 0.1174], ["O", 0.7664, 0.7373, 0.5809], ["Hf", 0.9341, 0.121, 0.6311], ["O", 0.5425, 0.7486, 0.6735], ["In", 0.8772, 0.0773, 0.96], ["Hf", 0.3799, 0.4171, 0.1313], ["O", 0.6213, 0.5958, 0.4456], ["In", 0.2915, 0.7101, 0.3444], ["O", 0.8103, 0.2495, 0.5915], ["O", 0.1539, 0.915, 0.0262], ["O", 0.9144, 0.6154, 0.4549], ["O", 0.3606, 0.8013, 0.9505], ["O", 0.5875, 0.8265, 0.9543], ["O", 0.4155, 0.2461, 0.5727], ["In", 0.6466, 0.7061, 0.8332], ["Hf", 0.3897, 0.7718, 0.7818], ["In", 0.7244, 0.5175, 0.1543], ["O", 0.9362, 0.4011, 0.9156], ["In", 0.3689, 0.1588, 0.2696], ["O", 0.4609, 0.3217, 0.8086], ["Hf", 0.8993, 0.5805, 0.9399], ["Hf", 0.9608, 0.299, 0.0755], ["Hf", 0.06, 0.2483, 0.3519], ["O", 0.8906, 0.4831, 0.645], ["O", 0.3265, 0.2462, 0.1053], ["O", 0.8422, 0.7457, 0.0115], ["O", 0.0097, 0.7945, 0.5977], ["Hf", 0.3951, 0.9005, 0.0875], ["O", 0.6113, 0.3329, 0.4879], ["O", 0.4404, 0.7835, 0.4225], ["O", 0.7045, 0.3977, 0.2891], ["Hf", 0.117, 0.0377, 0.1622], ["O", 0.6718, 0.8546, 0.4084], ["O", 0.8885, 0.8266, 0.357], ["O", 0.099, 0.589, 0.5754], ["In", 0.3207, 0.3923, 0.4935], ["O", 0.3067, 0.7628, 0.1705], ["Hf", 0.9913, 0.8279, 0.0182], ["O", 0.0491, 0.1566, 0.0159], ["O", 0.1947, 0.1385, 0.3119], ["Hf", 0.0146, 0.4495, 0.529], ["O", 0.5452, 0.2811, 0.0365], ["O", 0.4609, 0.0495, 0.9759], ["O", 0.682, 0.3677, 0.7738], ["In", 0.6902, 0.8248, 0.1063], ["Hf", 0.4299, 0.0673, 0.6002], ["Hf", 0.3889, 0.2196, 0.9474], ["Hf", 0.0368, 0.7616, 0.4279], ["O", 0.2583, 0.3947, 0.6767], ["O", 0.7323, 0.9784, 0.1804], ["O", 0.1185, 0.6473, 0.323], ["In", 0.1528, 0.6992, 0.7015], ["O", 0.26, 0.1414, 0.8563], ["Hf", 0.3639, 0.4883, 0.7783], ["In", 0.074, 0.5359, 0.1959], ["O", 0.2038, 0.821, 0.4699], ["O", 0.045, 0.1094, 0.4819], ["O", 0.5334, 0.0966, 0.2553], ["O", 0.2509, 0.5262, 0.1474], ["O", 0.3818, 0.5541, 0.4215], ["O", 0.0836, 0.933, 0.3132], ["O", 0.3929, 0.3421, 0.3127], ["O", 0.2225, 0.855, 0.7637], ["Hf", 0.7033, 0.9052, 0.5877], ["Hf", 0.5662, 0.3096, 0.6571], ["O", 0.0654, 0.66, 0.0429], ["O", 0.0274, 0.3002, 0.6436], ["O", 0.2612, 0.6222, 0.8487], ["O", 0.5248, 0.862, 0.1932], ["O", 0.9822, 0.1513, 0.2302], ["In", 0.5425, 0.4567, 0.3498], ["O", 0.5229, 0.5048, 0.164], ["Hf", 0.7668, 0.2855, 0.4227], ["O", 0.9083, 0.4928, 0.1174], ["In", 0.5937, 0.4213, 0.9179], ["O", 0.7281, 0.6805, 0.228], ["O", 0.5665, 0.0028, 0.5203], ["In", 0.2464, 0.6726, 0.0224], ["O", 0.6909, 0.8964, 0.7616], ["O", 0.9866, 0.9316, 0.8752], ["O", 0.8108, 0.2273, 0.0722], ["O", 0.7977, 0.6329, 0.7969], ["In", 0.6529, 0.1421, 0.1202], ["O", 0.4359, 0.9436, 0.7445], ["O", 0.5623, 0.13, 0.7156], ["Hf", 0.585, 0.9984, 0.8502], ["O", 0.8749, 0.1573, 0.7953], ["In", 0.8563, 0.3395, 0.7598], ["O", 0.6997, 0.0603, 0.9556], ["O", 0.0062, 0.651, 0.8118], ["O", 0.1531, 0.3676, 0.4434], ["O", 0.3706, 0.0212, 0.4216], ["O", 0.9283, 0.3559, 0.4015], ["Hf", 0.1565, 0.9861, 0.852], ["Hf", 0.4882, 0.6477, 0.5458], ["In", 0.1885, 0.2246, 0.6911], ["Hf", 0.1936, 0.0033, 0.4507], ["O", 0.4798, 0.4763, 0.6316], ["Hf", 0.7616, 0.6995, 0.4006], ["O", 0.0789, 0.3521, 0.1956], ["O", 0.295, 0.0126, 0.1677], ["O", 0.3395, 0.6588, 0.6542], ["O", 0.0769, 0.0789, 0.726], ["O", 0.3533, 0.4173, 0.9542], ["In", 0.8729, 0.0029, 0.2882], ["Hf", 0.9041, 0.6586, 0.6591], ["O", 0.2558, 0.0788, 0.5965], ["O", 0.7162, 0.5369, 0.9769], ["Hf", 0.5259, 0.9333, 0.3567], ["O", 0.8406, 0.9919, 0.5787], ["O", 0.7772, 0.1352, 0.3578]]}, "run_times": ["r²SCAN and HSE06 on the channel's crystal in our DFT code (4 atoms): 11 s on 16 vCPUs (Intel Xeon).", "melt, quench and vibrations of the glass with PET-MAD, 6 runs (112 atoms): 2,584 to 2,791 s each on 4 vCPUs (AMD EPYC).", "r²SCAN relaxation of the glass in our DFT code, 6 runs (112 atoms): 167 to 700 s each on 16 vCPUs (AMD EPYC, Intel Xeon).", "levels of the glass in our DFT code, once with HSE06 and twice with dielectric-dependent PBE0, 6 runs (112 atoms): 450 to 1,529 s each on 16 vCPUs (AMD EPYC, Intel Xeon).", "melt and quench of the insulator on the channel with PET-MAD, 10 runs (289 atoms): 1,166 to 2,206 s each on 16 vCPUs (AMD EPYC).", "r²SCAN relaxation of the stack in our DFT code, 10 runs (379 atoms): 403 to 1,829 s each on 16 vCPUs (AMD EPYC, Intel Xeon)."]}